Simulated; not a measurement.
{"material": "amorphous Ge₃₀Te₃₆Se₃₄", "family": "selector and phase-change alloys", "design": {"base": "Ge", "second": "Se", "second_percent": 34, "third": "Te", "third_percent": 36, "fourth": null, "fourth_percent": 0}, "nominal_atomic_percent": {"Ge": 30.0, "Se": 34.0, "Te": 36.0}, "method": "One cell of this glass, which learned potentials quenched from the melt and DFT then relaxed. One cell's values scatter about the glass's. The melts were cooled under a load, which was chosen to bring six trial glasses near their measured densities. So fast a quench leaves more disorder than a real glass has, and the composition may really crystallise or unmix. VASP then calculated the cells in r²SCAN+rVV10 at one k-point, without spin. A cell counts as relaxed if no force is over 0.15 eV/Å. A learned potential proposes how the ions follow a strain or a field, and directions in which it slides are pinned. That can leave one cell's modulus a fifth too high. The moduli are Voigt's averages, an upper bound. Neighbours are counted within 0.4 Å of the sum of their covalent radii but not across four-membered rings, and their means are over the atoms. The mean bond length averages each kind of bond's median. The formation energy is from the elements' crystals and molecules, whose runs had their own cutoff and k-meshes, with no correction. The electrons' responses are plain r²SCAN's. The spectrum is of independent electrons on a finer mesh, with the empty bands raised by HSE06's shift. Tauc's line is fitted where α is 100,000 to 400,000 per cm. The index is at 1550 nm, from that spectrum alone. The index leaves out the defects' absorption, below the Tauc gap or under 0.25 eV in r²SCAN. A nearly gapless cell's index can be a fifth from the others'.", "check_against_measurements": {"summary": "Against measurements on chalcogenide films and glasses, this method's mean error, and its root-mean-square error in a change, were: density 3% low and 4% (32 cases, and 1 with no value); Young's modulus 14% low and 20% (32 cases); index 7% high and 11% (18 cases); dielectric constant κ 4% high and 24% (8 cases, and 2 with no value); Tauc gap 22% low and 29% (27 cases). Over amorphous materials of all sorts, they were 1% high and 2% for 50 bond lengths, and 1% high and 13% for 53 coordination numbers. Between like materials the Tauc gap did no better than predicting no change. There were too few cases to judge dielectric constant κ. No formation energy or thermal conductivity was compared.", "properties": {"density": {"bar": "met", "least_change_taken_as_resolved": "10%"}, "Young's modulus": {"bar": "missed, with an error in a change of 20%, against a bar of 13% and 44% for predicting no change", "least_change_taken_as_resolved": "22%"}, "refractive index": {"bar": "missed, with an error in a change of 11%, against a bar of 3.5% and 22% for predicting no change", "least_change_taken_as_resolved": "13%"}, "mean bond length": {"bar": "missed, with an error in a change of 2.7% among films, against a bar of 2% and 22% for predicting no change", "least_change_taken_as_resolved": "4%"}, "mean coordination number": {"bar": "missed, with an error in a change of 13% (15% among films), against a bar of 10% and 69% for predicting no change", "least_change_taken_as_resolved": "17%"}}, "failed": {"Tauc gap, between like materials": "an error in a change of 29%, against a bar of 9% and 24% for predicting no change"}}, "atoms_in_the_cell": {"Ge": 30, "Se": 34, "Te": 36}, "density_g_per_cm3": 4.806, "youngs_modulus_gpa": 16.369, "mean_coordination": 2.6, "mean_bond_length_angstrom": 2.519, "formation_energy_ev_per_atom": -0.048, "bulk_modulus_gpa": 13.049, "shear_modulus_gpa": 6.34, "failures": [], "structure_from_the_learned_potential": {"cubic_cell_side_angstrom": 14.824, "positions_angstrom": {"Ge": [[11.744, 3.787, 4.864], [13.765, 5.876, 7.249], [3.699, 0.539, 8.514], [7.001, 9.634, 11.447], [9.307, 10.234, 10.769], [6.16, 14.152, 4.033], [10.809, 4.332, 8.416], [2.696, 14.52, 2.932], [12.262, 5.354, 2.023], [12.451, 2.359, 11.433], [3.48, 10.045, 12.241], [8.165, 7.119, 9.119], [0.507, 14.653, 9.765], [1.616, 7.133, 12.721], [9.327, 0.746, 12.605], [3.817, 9.329, 14.582], [9.324, 6.833, 2.624], [5.098, 2.405, 3.255], [2.622, 13.498, 12.948], [3.807, 12.551, 1.81], [3.133, 9.653, 6.93], [14.606, 9.192, 6.28], [11.633, 12.386, 1.913], [8.219, 4.841, 5.959], [13.115, 12.188, 4.577], [6.445, 13.993, 7.767], [5.893, 8.317, 6.171], [5.25, 5.705, 3.665], [1.063, 4.09, 10.21], [10.224, 12.201, 13.995]], "Se": [[1.63, 10.142, 5.135], [2.041, 1.727, 7.455], [5.9, 1.458, 8.136], [9.962, 10.866, 1.131], [2.944, 6.029, 3.26], [0.146, 6.957, 5.549], [11.372, 6.145, 4.194], [13.397, 3.575, 6.608], [11.006, 0.461, 10.862], [4.227, 13.119, 7.888], [4.093, 0.323, 4.798], [5.262, 10.588, 6.499], [6.149, 8.17, 9.771], [3.175, 1.233, 1.131], [6.074, 9.547, 0.44], [2.902, 8.11, 10.975], [2.887, 7.142, 14.738], [7.702, 13.652, 5.786], [7.076, 1.003, 2.686], [5.756, 12.032, 3.054], [6.394, 4.657, 1.789], [2.203, 10.841, 8.775], [14.316, 2.197, 9.783], [11.224, 13.512, 3.977], [8.349, 13.466, 13.349], [11.118, 11.066, 12.109], [1.605, 11.482, 12.169], [8.403, 4.567, 3.056], [0.313, 6.122, 9.241], [5.316, 11.286, 11.374], [12.511, 3.053, 2.709], [11.86, 13.704, 14.797], [14.807, 13.433, 5.704], [13.817, 11.558, 2.384]], "Te": [[9.599, 2.337, 5.455], [9.396, 11.325, 8.433], [2.875, 0.59, 11.082], [0.3, 0.407, 3.805], [8.457, 7.978, 6.65], [7.113, 1.563, 11.482], [11.624, 7.133, 7.826], [14.777, 9.641, 8.853], [11.569, 4.687, 10.934], [1.079, 4.543, 12.781], [4.785, 13.416, 14.393], [7.518, 8.235, 13.581], [6.087, 8.126, 3.582], [9.971, 2.689, 14.287], [12.524, 0.062, 7.207], [10.267, 1.462, 8.099], [1.903, 3.863, 4.117], [9.888, 7.703, 10.997], [14.619, 6.332, 1.531], [8.046, 4.549, 8.872], [5.601, 4.071, 5.678], [4.151, 3.552, 13.557], [1.138, 2.76, 1.721], [3.541, 3.749, 9.365], [12.219, 10.058, 5.741], [14.07, 8.239, 12.572], [6.626, 2.306, 14.109], [2.309, 10.503, 1.49], [3.779, 7.124, 7.152], [13.796, 8.688, 0.44], [10.524, 6.029, 0.268], [12.736, 2.388, 14.03], [0.647, 14.714, 14.093], [13.973, 13.788, 11.98], [7.994, 13.353, 9.744], [4.912, 5.076, 11.44]]}}, "structure_relaxed_by_dft": {"cubic_cell_side_angstrom": 14.839, "positions_angstrom": {"Ge": [[11.7, 3.873, 4.869], [13.761, 5.99, 7.308], [3.723, 0.56, 8.54], [7.012, 9.663, 11.476], [9.367, 10.192, 10.911], [6.154, 14.143, 4.038], [10.735, 4.346, 8.212], [2.623, 14.484, 2.956], [12.29, 5.458, 2.066], [12.558, 2.379, 11.304], [3.466, 10.012, 12.289], [8.114, 7.085, 9.142], [0.535, 14.555, 9.75], [1.614, 7.075, 12.707], [9.391, 0.762, 12.533], [3.799, 9.274, 14.608], [9.221, 6.698, 2.539], [5.028, 2.348, 3.183], [2.563, 13.485, 12.956], [3.761, 12.548, 1.795], [3.083, 9.66, 6.904], [14.56, 9.213, 6.232], [11.678, 12.536, 2.007], [8.204, 4.853, 5.997], [13.186, 12.282, 4.656], [6.423, 13.9, 7.726], [5.918, 8.322, 6.191], [5.249, 5.667, 3.594], [1.247, 3.986, 10.107], [10.219, 12.182, 14.13]], "Se": [[1.584, 10.146, 5.079], [2.096, 1.814, 7.513], [5.957, 1.377, 8.128], [9.864, 11.094, 1.386], [2.93, 6.057, 3.331], [0.011, 6.977, 5.467], [11.236, 6.201, 4.23], [13.292, 3.687, 6.691], [11.061, 0.507, 10.742], [4.158, 13.142, 7.869], [4.098, 0.335, 4.788], [5.226, 10.582, 6.465], [6.129, 8.201, 9.798], [3.081, 1.189, 1.131], [6.055, 9.515, 0.441], [2.831, 8.144, 10.961], [2.889, 7.075, 14.728], [7.703, 13.557, 5.761], [7.063, 0.984, 2.692], [5.742, 12.059, 2.999], [6.325, 4.668, 1.641], [2.113, 10.785, 8.743], [14.427, 2.134, 9.685], [11.355, 13.712, 4.063], [8.44, 13.436, 13.232], [11.037, 10.555, 12.596], [1.591, 11.46, 12.175], [8.363, 4.399, 2.818], [0.531, 6.053, 9.133], [5.269, 11.269, 11.388], [12.49, 3.142, 2.734], [11.899, 13.712, 14.801], [0.036, 13.545, 5.828], [13.862, 11.65, 2.44]], "Te": [[9.576, 2.394, 5.419], [9.888, 11.602, 8.783], [2.839, 0.582, 11.097], [0.285, 0.496, 3.925], [8.491, 8.072, 6.753], [7.093, 1.472, 11.491], [11.877, 7.54, 8.059], [14.744, 9.42, 8.831], [11.739, 4.714, 10.651], [1.084, 4.508, 12.685], [4.726, 13.478, 14.406], [7.453, 8.159, 13.563], [6.114, 8.091, 3.596], [10.038, 2.815, 14.106], [12.602, 0.172, 7.123], [10.251, 1.529, 8.095], [1.911, 3.866, 4.151], [9.771, 7.587, 11.107], [14.645, 6.423, 1.628], [7.857, 4.521, 8.811], [5.604, 4.018, 5.59], [4.228, 3.47, 13.635], [1.105, 2.777, 1.765], [3.845, 3.832, 9.506], [12.181, 10.204, 5.833], [14.044, 8.135, 12.63], [6.663, 2.172, 14.149], [2.264, 10.505, 1.456], [3.794, 7.139, 7.169], [13.908, 8.77, 0.441], [10.674, 6.097, 0.207], [12.777, 2.375, 13.907], [0.596, 14.759, 14.063], [13.979, 13.745, 11.946], [7.922, 13.294, 9.768], [4.952, 5.201, 11.649]]}}, "run_times": ["melt and quench on a learned NEP in LAMMPS, and an anneal on PET-MAD-S 1.6, 6 runs (100 atoms): 1,313 to 1,369 s each on 4 vCPUs (AMD EPYC).", "r²SCAN+rVV10 relaxation in VASP, 6 runs (100 atoms): 339 to 1,335 s each on 16 vCPUs (AMD EPYC, Intel Xeon).", "r²SCAN response to a field in VASP, 4 runs (100 atoms): 1,326 to 4,994 s each on 16 vCPUs (AMD EPYC, Intel Xeon).", "r²SCAN+rVV10 force constants in VASP, 4 runs (100 atoms): 506 to 1,123 s each on 16 vCPUs (AMD EPYC, Intel Xeon).", "r²SCAN+rVV10 elastic constants in VASP, 6 runs (100 atoms): 893 to 1,297 s each on 16 vCPUs (AMD EPYC, Intel Xeon).", "HSE06 levels in VASP, 4 runs (100 atoms): 177 to 266 s each on 16 vCPUs (AMD EPYC).", "r²SCAN optical spectrum in VASP, 4 runs (100 atoms): 458 to 817 s each on 16 vCPUs (AMD EPYC, Intel Xeon)."]}